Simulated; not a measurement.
{"formula": "Sn(AsO4)F", "space_group": "Pnma", "property": "refractive index and optical absorption", "method": {"name": "r²SCAN by independent particles, moved to HSE06's gap, without excitons, local fields, phonons or spin–orbit coupling", "program": "dft", "known_error": "In our tests on 54 crystals with direct gaps over 1.2 eV, it missed the refractive index measured below the gap by 3% on average, while Abbe numbers were about a quarter too high, and absorption near the edge was often only half the measured."}, "notes": ["The remaining notes are on the crystal's structure and ground state.", "The gap in r²SCAN is typically 20 to 30% too narrow, by our tests."], "values": {"refractive_index_at_long_wavelengths": 1.7, "electronic_permittivity": 2.88, "refractive_index_at_589_nm": 1.72, "refractive_index_at_589_nm_by_polarisation": {"along a": 1.69, "along b": 1.73, "along c": 1.74}, "birefringence_at_long_wavelengths": 0.046, "birefringence_at_589_nm": 0.051, "abbe_number": 44, "onset_of_direct_absorption_at_1_per_μm_eV": 4.97, "onset_above_band_gap_eV": 0.81, "onset_of_direct_absorption_at_10_per_μm_eV": 5.69, "direct_absorption_at_589_nm_per_μm": 0, "efficiency_of_an_ideal_solar_cell_0.5_μm_thick_by_direct_absorption_percent": 0.0}, "structure": {"cell": {"a": 7.867, "b": 6.596, "c": 7.503}, "sites": [["Sn", "4c", 0.1234, 0.25, 0.2479], ["As", "4c", 0.3732, 0.25, 0.8711], ["O", "4c", 0.0532, 0.25, 0.5062], ["O", "4c", 0.1934, 0.25, 0.9911], ["O", "8d", 0.1262, 0.5519, 0.2312], ["F", "4c", 0.3732, 0.25, 0.3324]], "relaxed_in": "r²SCAN", "starting_structure": "a guess, made by putting other elements into another crystal's structure, and relaxing or resizing it with learned potentials"}, "ground_state": {"method": "r²SCAN", "program": "dft", "energy_above_hull_meV_per_atom": 0, "magnetic_order": "none"}, "notes_on_the_results": {"notes": ["Every transition is moved up by 1.16 eV, which makes the least direct gap 4.16 eV, as in HSE06. That is also its band gap.", "The transition across r²SCAN's least direct gap, at Γ, is forbidden or nearly so: its Kane energy 2|p|²/m is under 0.01 eV. The first transition at that point whose mean Kane energy is 1 eV or more lies 1.05 eV higher.", "Direct absorption that is under 1 per μm, but can still matter in a thick piece, begins at the least direct gap of 4.16 eV.", "Some polarisation reaches 1 per μm at 4.80 eV, and at 5.19 eV all of them do, a spread of 0.39 eV. By axis, it is first reached at 5.18 eV along a, 4.80 eV along b and 5.18 eV along c.", "Up to 11 eV, the mean ε₂, smoothed, has a peak of 2.1 at 8.1 eV.", "The onsets share the error of HSE06's gap. In our tests on crystals other than halides to which it gave 4 to 6 eV, HSE06 missed 14 measured band gaps by 0.4 eV on average, nearly always too narrow, and 28 edges of absorption by as much, either way."]}, "run_times": {"this_property": ["HSE06 single point with band energies (28 atoms, 3×3×3 k-mesh, bands at 8 k-points): 60 s on 16 vCPUs (AMD EPYC).", "r²SCAN single point with independent-particle optics, 2 runs (28 atoms, 48 k-points): 43 s (1 k-point for the optics, 44 empty bands) and 14 min (84 empty bands) on 4 vCPUs (AMD EPYC).", "Together these used 73 vCPU-minutes."]}}